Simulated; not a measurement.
{"formula": "CaCo4B", "space_group": "P6/mmm", "property": "magnetic ground state among collinear orders", "method": {"name": "r²SCAN", "program": "dft", "known_error": "On metals of V to Ni other than oxides and halides in our tests, it told rightly whether a magnet has a net moment or is an antiferromagnet in 82 of 96, made strong magnets' net moments 14% too large on average, and gave moments to 13 of 22 that have no magnetic order. Its competing phases and elements may have used any of our builds. Put on one zero, their energies agreed within 0.13 meV per atom in nine of ten, but about one magnetic run in fifty ended in another state."}, "notes": ["The moments are spins alone, and a site's is that within a sphere whose radius is about 0.4 of its atom's shortest bond.", "A label such as Ca1 counts that element's sites, in the structure's order.", "r²SCAN puts the magnetic metals Cr, Fe and Co too low in energy beside many of their compounds, so one that has been made can seem unstable, most of all where that element is among its competing phases.", "Plain r²SCAN's moments in the antiferromagnetic metals that we tested were about right where the measured ones are large, but 1 to 2 μB too high where those are about 2 μB or less. Plain r²SCAN also gives moments, small or large, to many metals that have no magnetic order."], "caution": "Some of these results are doubtful; see the notes after them.", "structure": {"cell": {"a": 5.096, "c": 6.713}, "sites": [["Ca", "1a", 0, 0, 0], ["Ca", "1b", 0, 0, 0.5], ["Co", "2c", "1/3", "2/3", 0], ["Co", "6i", 0.5, 0, 0.2866], ["B", "2d", "1/3", "2/3", 0.5]], "relaxed_in": "r²SCAN", "starting_structure": "a calculated one from the Alexandria database"}, "values": {"magnetic_order": "antiferromagnetic", "kind_of_order_is_decided_in_this_method": true, "net_moment_μB_per_formula_unit": 0.0, "site_moments_μB": {"Ca1": [0.13, -0.13], "Co1": [2.09, -2.09], "Co2": [1.57, -1.57]}, "list_of_orders": [{"order": "the ground state's order (spins opposed in none of the Co1–Co2 pairs at 2.41 Å, all of the Co2–Co2 pairs at 2.85 Å and none of the Co1–Co1 pairs at 2.93 Å)", "energy_meV_per_magnetic_atom": -18.8}, {"order": "parallel spins", "energy_meV_per_magnetic_atom": 0}, {"order": "spins opposed in 1/6 of the Co1–Co2 pairs at 2.41 Å, none of the Co2–Co2 pairs at 2.85 Å and 1/3 of the Co1–Co1 pairs at 2.93 Å", "energy_meV_per_magnetic_atom": 57}, {"order": "spins opposed in all of the Co1–Co2 pairs at 2.41 Å, none of the Co2–Co2 pairs at 2.85 Å and none of the Co1–Co1 pairs at 2.93 Å (1.0 to 1.7 μB on Co)", "energy_meV_per_magnetic_atom": 248}]}, "ground_state": {"method": "r²SCAN", "program": "dft", "energy_above_hull_meV_per_atom": 118}, "notes_on_the_results": {"notes": ["By their coarse meshes of k-points, the list's energies can be several meV off.", "Spins are parallel out to 2.55 Å, and opposed in all of the Co2–Co2 pairs at 2.87 Å and in none of the Co1–Co1 pairs at 2.94 Å. The spins form (001) layers 1.9 to 2.9 Å apart, three up and three down.", "This is the lowest state found from 26 collinear starts. The list's distances and energies, per Co, are from rougher runs with fewer k-points, on the structure relaxed from parallel spins. With the two compared states relaxed and with the full k-points, this state lies 17.9 meV per Co below parallel spins. The list leaves out further states, from +105 up."]}}